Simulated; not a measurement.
{"guest": "Mo", "face": "RhAl(110)", "about": "Mo in place of Al, from the face inwards. That bears on whether it gathers at the face of a growing film of RhAl, or is buried in it. The face was cut from the crystal with a = 2.99 Å, with Al and Rh outermost.", "method": "Plane-wave PAW DFT in VASP 6.6.1, with its usual datasets at 450 eV. rev-vdW-DF2 made the structures, from the proposals of the learned potential PET-MAD. RPBE, BEEF-vdW and r²SCAN+rVV10 are single points on those, with all lengths scaled to each one's own lattice. The face is an ideal one, in a small cell with no other defect, and energies are electronic unless they say otherwise. The slab is Al36Rh36, 10.7 Å thick with its lowest 24 atoms held, in a cell of 0.76 nm² by 24.1 Å. Its k-mesh is 3×3 for structures and 4×4 shifted for energies, which are extrapolated from a Gaussian smearing of 0.2 eV, and have a dipole correction. The slab's runs have no spin, and each state was tested for a magnet from one start in rev-vdW-DF2. Against rev-vdW-DF2's, lengths are +1.1% in RPBE, +0.7% in BEEF-vdW, -0.5% in r²SCAN+rVV10. The guest is counted from solid Mo, and the atom that it replaces from solid Al, which needn't be in equilibrium with this compound.", "search": "One Al atom was replaced in each of 3 of its planes. At each site, PET-MAD relaxed 32 starts up to 1.5 Å off the site, and DFT the lowest one or two that stayed within 2.4 Å of it and left the other atoms on theirs. Any structure in which whole planes of the film had slid was set aside, even if lower, since these values are for the unfaulted film. The guest may be lower between the atoms, on top of the face, or where a neighbour has filled the site, none of which is sought here, and nor is any barrier.", "known_errors": ["Our check against measurements, mostly quoted ones, had only lone atoms in pure metals, with no halogen and only two on a lattice site. It added the interstitials' zero-point energies. For the deepest H's energy against the enthalpy of solution in the bulk, in 14 cases (H), rev-vdW-DF2 was off by a mean 0.11 eV (24% of their mean size), and by 21% in the changes between them, which met our mark. The first figure is 42% in RPBE, 52% in BEEF-vdW and 23% in r²SCAN+rVV10. For the face's state against the deepest, beside the enthalpy of segregation, in 15 cases (C, S, Si and H), rev-vdW-DF2 was off by a mean 0.29 eV (23% of their mean size), and by 56% in the changes between them, which missed our mark. The first figure is 25% in RPBE, 25% in BEEF-vdW and 30% in r²SCAN+rVV10. Those on a lattice site were off by 0.70 eV (50%) and 0.75 eV (79%), against measurements that we had marked beforehand as weak.", "In random samples, the differences between a case's states and tops moved by a mean 0.01 eV (1% of their mean size) and at most 0.10 eV, in 174 cases, with two more k-points each way in rev-vdW-DF2. Lone atoms' formation energies then moved by a mean 0.01 eV (1% of their mean size) and at most 0.14 eV, in 171 cases. The Bader charges' grid wasn't tested.", "Our DFT code, a second code with its own datasets, differed on the energies between states and tops by a mean 0.02 eV (1% of their mean size) and at most 0.14 eV, in 122 cases, and in r²SCAN+rVV10 by a mean 0.02 eV (1% of their mean size) and at most 0.15 eV, in 122 cases. It didn't repeat the formation energies.", "On lattice sites, a larger slab moved those differences in rev-vdW-DF2 by a mean 0.11 eV (13% of their mean size) and at most 0.53 eV, in 18 cases, and the formation energies by a mean 0.09 eV (5% of their mean size) and at most 0.59 eV, in 20 cases.", "Between the atoms, a larger slab moved those differences in rev-vdW-DF2 by a mean 0.08 eV (4% of their mean size) and at most 0.37 eV, in 9 cases, and the formation energies by a mean 0.05 eV (4% of their mean size) and at most 0.20 eV, in 9 cases.", "With three times the starts, on the same potential, 1 of 119 states and 1 of 15 tops were new or over 0.05 eV lower."], "sites": [{"site_under_the_outermost_atoms_Å": 0.0, "the_guest_lies": "in the site", "formation_energy_eV": {"rev-vdW-DF2": 2.96, "RPBE": 2.84, "BEEF-vdW": 2.94, "r²SCAN+rVV10": 3.07, "range": "0.23 eV, 8% of their mean size", "signs": "agree"}, "energy_over_that_at_4.3_Å_eV": {"rev-vdW-DF2": -0.49, "RPBE": -0.53, "BEEF-vdW": -0.53, "r²SCAN+rVV10": -0.66, "range": "0.17 eV, 31% of their mean size", "signs": "agree"}, "in_rev-vdW-DF2": {"move_off_the_site_Å": 0.04, "height_over_the_clean_face's_outermost_atoms_Å": -0.04, "nearest_neighbours_Å": {"Rh": [2.59, 2.59, 2.6, 2.6, 2.64, 2.64], "Al": [2.99, 2.99, 3.03, 3.03]}, "bader_charge_e": 0.7, "largest_move_of_a_film_atom_Å": 0.08, "it_and_its_neighbours_Å": "Mo 0.00 0.00 -0.04; Rh 1.49 2.12 -0.19; Rh -1.49 -2.12 -0.19; Rh -2.49 0.70 -0.19; Rh 2.49 -0.70 -0.19; Rh -0.50 1.41 -2.22; Rh 0.50 -1.41 -2.22; Al -1.00 2.81 0.08; Al 1.00 -2.81 0.08; Al -2.00 -0.71 -2.19; Al 2.00 0.71 -2.19"}}, {"site_under_the_outermost_atoms_Å": 2.2, "the_guest_lies": "in the site", "formation_energy_eV": {"rev-vdW-DF2": 2.85, "RPBE": 2.8, "BEEF-vdW": 2.93, "r²SCAN+rVV10": 3.06, "range": "0.26 eV, 9% of their mean size", "signs": "agree"}, "energy_over_that_at_4.3_Å_eV": {"rev-vdW-DF2": -0.6, "RPBE": -0.57, "BEEF-vdW": -0.55, "r²SCAN+rVV10": -0.68, "range": "0.13 eV, 22% of their mean size", "signs": "agree"}, "in_rev-vdW-DF2": {"move_off_the_site_Å": 0.15, "height_over_the_clean_face's_outermost_atoms_Å": -2.03, "nearest_neighbours_Å": {"Rh": [2.46, 2.46, 2.6, 2.6, 2.6, 2.6, 2.74, 2.74]}, "bader_charge_e": 0.89, "largest_move_of_a_film_atom_Å": 0.09, "it_and_its_neighbours_Å": "Mo 0.00 0.00 -2.03; Rh 0.52 -1.45 -0.12; Rh -0.52 1.45 -0.11; Rh 1.48 2.12 -2.23; Rh -1.48 -2.12 -2.23; Rh 2.49 -0.71 -2.23; Rh -2.49 0.71 -2.23; Rh -0.50 1.41 -4.32; Rh 0.50 -1.41 -4.32"}}, {"site_under_the_outermost_atoms_Å": 4.3, "the_guest_lies": "in the site", "formation_energy_eV": {"rev-vdW-DF2": 3.45, "RPBE": 3.37, "BEEF-vdW": 3.47, "r²SCAN+rVV10": 3.73, "range": "0.36 eV, 10% of their mean size", "signs": "agree"}, "in_rev-vdW-DF2": {"move_off_the_site_Å": 0.06, "height_over_the_clean_face's_outermost_atoms_Å": -4.25, "nearest_neighbours_Å": {"Rh": [2.55, 2.55, 2.6, 2.6, 2.6, 2.6, 2.64, 2.64], "Al": [2.99, 3.0, 3.01, 3.01, 3.05, 3.05]}, "bader_charge_e": 0.84, "largest_move_of_a_film_atom_Å": 0.1, "it_and_its_neighbours_Å": "Mo 0.00 0.00 -4.25; Rh 0.51 -1.43 -2.20; Rh -0.51 1.43 -2.20; Rh 1.49 2.13 -4.32; Rh -1.49 -2.13 -4.32; Rh -2.50 0.72 -4.32; Rh 2.50 -0.72 -4.32; Rh -0.50 1.42 -6.43; Rh 0.50 -1.42 -6.43; Al 2.00 0.71 -2.14; Al -2.00 -0.71 -2.14; Al 1.00 -2.84 -4.30; Al -1.00 2.84 -4.30; Al -1.99 -0.71 -6.44; Al 1.99 0.71 -6.44"}}], "run_times": ["a search with the learned potential PET-MAD, 4 runs (72 atoms): 44 to 47 s each on 16 vCPUs (AMD EPYC).", "rev-vdW-DF2 single point on a slab in our DFT code, 4 runs (72 atoms): 50 to 147 s each on 16 vCPUs (Intel Xeon).", "r²SCAN+rVV10 single point on a slab in our DFT code, 4 runs (72 atoms): 323 to 460 s each on 16 vCPUs (Intel Xeon)."]}